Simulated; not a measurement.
{"subject": "Segregation of S to the coincidence interface of Ru(0001) with N-terminated TiN(111)", "series": ["Guests at the coincidence interface of Ru(0001) with N-terminated TiN(111), in which the guest changes", "S at the interfaces of Ru (hcp), in which the other material or the faces that meet changes"], "method": "Plane-wave PAW r²SCAN, at a cutoff of 510 eV, with no spin–orbit coupling, zero-point energy or entropy. The periodic cell has 187 sites and one guest for every 1.01 nm² of the interface, 10.8 Å from its images. Its size is fixed, and its second interface, whose atoms are held, is 12.3 Å away across the Ru. The learned potential PET-MAD proposed forms at the interface from 72 starts. r²SCAN relaxed 8 of those forms, mostly the likeliest to be lowest. The perfect crystal, in a cell of 96 sites, was searched likewise. The starts had the guest both on sites and in holes, and an atom that it replaces goes to the perfect crystal. A guest beside a vacancy wasn't tried, and a large one may lie lower there. Nor was it tried on the sites of the TiN or inside that, where it may lie lower. Relaxations ran to 0.015 eV/Å, looser than the program's default, on 4 k-points with a Gaussian smearing of 0.25 eV. Each energy is a single point on 27 k-points, at a smearing of 0.15 eV, with a search for lower electronic states, extrapolated to no smearing. In those the program solves a few k-points and interpolates to the rest, which isn't its default, and the search's trials take a coarser mesh. The other cells' meshes are about as dense. The other methods are such single points on r²SCAN's lowest structures, scaled to their own volume of Ru: PBEsol (480 eV, lengths × 0.9954) and RPBE (480 eV, lengths × 1.0116). Neighbours are an element's atoms up to 1.25 times as far as its nearest. A segregation energy is a form's energy less that of the guest's lowest form in the perfect crystal, so a negative one means that the interface binds it. Whether the guest would dissolve or precipitate isn't tested.", "known_errors": "In our tests on 6 cases at interfaces, twice the area moved the lowest segregation energy by 0.04 eV on average (8% of the mean size, and at most 0.11 eV), and the change in the work of separation by 0.07 eV on average (8% of the mean size, and at most 0.18 eV). Harder searches on other potentials found a form over 0.05 eV lower, in the bulk or at the interface, in none of 20 random cases, and on the faces in 4 of 20. None of those tests had a compound wire or SiO2. ", "lab_check": "Too few measurements could be compared to pass or fail our segregation energies at interfaces. Against the only one, a loosely measured enthalpy at Al's interface with Al₂O₃, r²SCAN bound the guest too weakly, by 57% of the measured size.", "clean_interface": {"method": "r²SCAN", "surface_cells_of_wire_and_partner": [16, 13], "angle_between_their_shortest_lattice_vectors_deg": 13.9, "wire_strain_percent": 0, "partner_principal_strains_percent": [0.3, 0.3], "wire_thickness_A": 12.3, "partner_thickness_A": 8.9, "wire_atoms_in_a_full_layer": 16, "wire_atoms_added_at_the_interface": 0, "wires_outer_layers": [{"atoms": 16, "spacing_from_the_partners_first_layer_A": 1.81}], "pairs_across_the_interface": {"Ru-N": {"shortest_A": 2.0, "within_2.6_A": {"pairs_per_nm2": 23.7, "mean_A": 2.21}}, "Ru-Ti": {"shortest_A": 2.84, "within_3.67_A": {"pairs_per_nm2": 36.5, "mean_A": 3.27}}}, "work_of_separation_J_m2": 2.63, "work_of_parting_one_layer_within_the_wire_J_m2": 5.77, "found_by": "learned potentials' searches over translations and the number of the wire's atoms, with the lowest forms relaxed in r²SCAN. The orientation and termination were chosen, and the interface was kept sharp."}, "in_the_perfect_crystal": [{"form": "in place of Ru", "r²SCAN": {"site_without_the_guest": {"neighbours": "12 Ru at a mean 2.67 Å", "Voronoi_volume_A3": 13.5}, "guest_off_that_site_A": 0.47, "guest_to_neighbours_A": {"Ru": [2.36, 2.37, 2.53, 2.53, 2.54, 2.54, 2.8, 2.81]}, "guest_Voronoi_volume_A3": 13.7, "largest_move_of_the_host_A": 0.06, "guest_Bader_charge_e": -0.56}}], "at_the_interface": [{"form": "in place of Ru, 1.4 Å from the plane", "such_places_per_nm2": 2.96, "r²SCAN": {"site_without_the_guest": {"neighbours": "2 N at a mean 2.23 Å, 9 Ru at a mean 2.70 Å and 3 Ti at a mean 3.26 Å", "Voronoi_volume_A3": 12.6}, "guest_off_that_site_A": 0.63, "guest_to_neighbours_A": {"Ru": [2.24, 2.28, 2.28, 2.69, 2.73, 2.77], "N": [2.85, 2.86, 3.09]}, "guest_Voronoi_volume_A3": 13.4, "largest_move_of_the_host_A": 0.17, "guest_Bader_charge_e": -0.44, "segregation_energy_eV": -1.88}}, {"form": "in place of Ru, 0.9 Å from the plane (the tightest site)", "such_places_per_nm2": 0.99, "r²SCAN": {"site_without_the_guest": {"neighbours": "3 N at a mean 2.43 Å, 9 Ru at a mean 2.67 Å and 1 Ti at a mean 2.84 Å", "Voronoi_volume_A3": 12.4}, "guest_off_that_site_A": 0.54, "guest_to_neighbours_A": {"Ru": [2.28, 2.28, 2.29, 2.66, 2.68, 2.69], "N": [2.92, 2.93, 2.93]}, "guest_Voronoi_volume_A3": 13.2, "largest_move_of_the_host_A": 0.1, "guest_Bader_charge_e": -0.46, "segregation_energy_eV": -1.56}}, {"form": "in place of Ru, 0.9 Å from the plane", "such_places_per_nm2": 2.96, "r²SCAN": {"site_without_the_guest": {"neighbours": "1 N at a mean 2.10 Å and 9 Ru at a mean 2.66 Å", "Voronoi_volume_A3": 12.7}, "guest_off_that_site_A": 0.52, "guest_to_neighbours_A": {"Ru": [2.26, 2.27, 2.36, 2.45, 2.69], "N": [2.71, 2.95, 3.31]}, "guest_Voronoi_volume_A3": 13.3, "largest_move_of_the_host_A": 0.15, "guest_Bader_charge_e": -0.46, "segregation_energy_eV": -1.45}}, {"form": "in place of Ru, 0.9 Å from the plane", "such_places_per_nm2": 2.96, "r²SCAN": {"site_without_the_guest": {"neighbours": "1 N at a mean 2.03 Å and 9 Ru at a mean 2.67 Å", "Voronoi_volume_A3": 12.9}, "guest_off_that_site_A": 0.54, "guest_to_neighbours_A": {"Ru": [2.25, 2.28, 2.32, 2.57, 2.76], "N": [2.66, 3.13, 3.18]}, "guest_Voronoi_volume_A3": 13.5, "largest_move_of_the_host_A": 0.27, "guest_Bader_charge_e": -0.45, "segregation_energy_eV": -1.44}}, {"form": "in place of Ru, 0.9 Å from the plane", "such_places_per_nm2": 2.96, "r²SCAN": {"site_without_the_guest": {"neighbours": "2 N at a mean 2.34 Å and 9 Ru at a mean 2.66 Å", "Voronoi_volume_A3": 12.6}, "guest_off_that_site_A": 0.49, "guest_to_neighbours_A": {"Ru": [2.24, 2.31, 2.33, 2.55, 2.62, 2.8], "N": [2.66, 3.01, 3.31]}, "guest_Voronoi_volume_A3": 13.3, "largest_move_of_the_host_A": 0.16, "guest_Bader_charge_e": -0.47, "segregation_energy_eV": -1.38}}, {"form": "in place of Ru, 0.9 Å from the plane", "such_places_per_nm2": 2.96, "r²SCAN": {"site_without_the_guest": {"neighbours": "1 N at a mean 2.00 Å and 9 Ru at a mean 2.66 Å", "Voronoi_volume_A3": 12.8}, "guest_off_that_site_A": 0.45, "guest_to_neighbours_A": {"Ru": [2.28, 2.31, 2.41, 2.53, 2.66, 2.67], "N": [2.54]}, "guest_Voronoi_volume_A3": 13.4, "largest_move_of_the_host_A": 0.13, "guest_Bader_charge_e": -0.47, "segregation_energy_eV": -0.98}}, {"form": "in place of Ru, 2.9 Å from the plane (the roomiest site)", "such_places_per_nm2": 0.99, "r²SCAN": {"site_without_the_guest": {"neighbours": "12 Ru at a mean 2.68 Å and 1 N at a mean 3.62 Å", "Voronoi_volume_A3": 13.6}, "guest_off_that_site_A": 0.51, "guest_to_neighbours_A": {"Ru": [2.33, 2.33, 2.33, 2.74, 2.74, 2.75, 2.75, 2.76, 2.76]}, "guest_Voronoi_volume_A3": 14.2, "largest_move_of_the_host_A": 0.2, "guest_Bader_charge_e": -0.54, "segregation_energy_eV": -0.23}}], "lowest_form": {"segregation_energy_eV": {"r²SCAN": -1.88, "PBEsol": -1.69, "RPBE": -1.82}, "agreement": "The methods agree on the sign. In r²SCAN, PBEsol and RPBE the interface binds the guest. They span 0.19 eV, or 10% of the largest."}, "cohesion": {"method": "The cell is parted between its two materials by 13 Å of vacuum, with a dipole correction, and relaxed. The change in the work of separation is the guest's energy on the faces less that in its lowest form at the interface (Rice and Wang's measure), so a positive one strengthens it and a negative one embrittles it. This is ideal brittle parting, with no plasticity, and it matters only as far as the guest gathers there. r²SCAN relaxed 8 forms on the faces, all but one from the potential. The two materials stay joined at the cell's second interface.", "lab_check": "This sort missed its lab check, of the sign of a guest's effect on adhesion. With the guest in the lowest form that counted on either face, r²SCAN (in some cases r²SCAN+rVV10) had the right sign in 12 of 13 cases where it lowers a measured adhesion, and in 6 of 11 where it raises one (3 of 11 before we found values on oxides' faces unsound, and stopped counting them). With the guest kept on the wire's face those were 9 of 13 and 9 of 11. Most of the measurements are loose, and a bare face can be far more reactive than a real one.", "with_the_guest_on_the_face_of_the_wire": {"form": "added, 1.6 Å beyond the outermost plane of the face of Ru", "r²SCAN": {"guest_to_neighbours_A": {"Ru": [2.3, 2.3, 2.3]}, "largest_move_of_the_host_A": 0.14, "guest_Bader_charge_e": -0.51, "change_in_work_function_eV": 0.03, "segregation_energy_eV": -4.74}, "change_in_work_of_separation_eV_per_guest": {"r²SCAN": -2.86, "PBEsol": -2.84, "RPBE": -2.67}, "at_this_coverage": {"r²SCAN": {"J_m2": -0.45, "percent_of_the_clean_work": -17.2}}, "agreement": "The methods agree on the sign. In r²SCAN, PBEsol and RPBE it lowers the work of separation of the interface. They span 0.19 eV, or 7% of the largest."}, "with_the_guest_on_the_face_of_the_other_material": {"form": "added, 1.2 Å beyond the outermost plane of the face of TiN", "r²SCAN": {"guest_to_neighbours_A": {"N": [1.69, 1.69]}, "largest_move_of_the_host_A": 0.3, "guest_Bader_charge_e": 1.08, "change_in_work_function_eV": -0.77, "segregation_energy_eV": -1.53}, "change_in_work_of_separation_eV_per_guest": {"r²SCAN": 0.35, "PBEsol": -0.38, "RPBE": 0.28}, "at_this_coverage": {"r²SCAN": {"J_m2": 0.06, "percent_of_the_clean_work": 2.1}}, "agreement": "The methods disagree on the sign. In PBEsol it lowers the work of this parting, which isn't the easiest. In r²SCAN and RPBE it raises the work of this parting, which isn't the easiest. They span 0.73 eV, or 192% of the largest."}}, "structure": {"about": "The lowest form at the interface, relaxed in r²SCAN, in Å, from the guest outwards. The interface is normal to z.", "cell": [[10.817, 0.0, 0.0], [-5.409, 9.368, 0.0], [0.0, 0.0, 21.232]], "atoms": "S 0.00 0.00 0.00; Ru 1.36 -0.73 -1.63; Ru -1.47 -0.72 -1.58; Ru -0.06 1.70 -1.52; Ru 2.64 0.01 0.50; Ru -1.42 -2.26 0.57; Ru 1.33 -2.37 0.53; N -0.13 1.77 2.22; N -1.01 -1.25 2.36; Ru 1.40 2.47 0.64; Ru -2.87 0.18 0.54; Ru -1.42 2.54 0.65; N 1.95 -0.49 2.35; Ru -0.06 -3.04 -1.53; Ru 2.64 1.66 -1.52; Ru -2.75 1.66 -1.54; Ti -1.36 0.45 3.26; Ru -0.08 0.10 -3.70; Ti 0.69 -1.67 3.33; Ti 1.50 1.22 3.28; N -3.07 0.94 2.38; N 1.09 -3.38 2.31; Ru 2.65 -3.03 -1.60; N 2.79 2.43 2.28; Ru 3.99 -0.69 -1.60; Ru -2.76 -3.03 -1.58; Ru 1.29 3.97 -1.56; Ru -4.12 -0.68 -1.59; Ru -1.40 3.98 -1.55; Ru 1.28 -2.28 -3.71; Ru -1.42 -2.26 -3.70; Ru 2.65 0.10 -3.72; Ru 1.29 2.43 -3.69; N 0.28 0.01 4.61; Ru -0.05 -4.60 0.52; Ru -2.79 0.10 -3.70; Ru -1.42 2.44 -3.69; Ru 4.02 -2.30 0.46; Ru -4.09 -2.19 0.46; Ru 4.00 2.42 0.54; Ti -2.21 -2.43 3.38; Ti -0.60 3.39 3.32; Ru -4.15 2.47 0.50; Ti 3.61 -0.92 3.31; N -3.88 -1.96 2.44; N -1.79 -4.07 2.29; N -2.25 3.84 2.29; N 0.67 4.60 2.40; Ru 5.29 0.09 0.46; Ru -2.70 -4.55 0.48; Ru 2.69 -4.61 0.48; N 3.99 -2.62 2.44; N -2.63 -0.72 4.66; N -1.79 2.16 4.62; Ti -4.29 -0.27 3.32; N 4.88 0.26 2.43; N -0.55 -2.89 4.64; Ti -3.50 2.62 3.35; N 1.12 2.88 4.63; N 2.36 -2.17 4.66; N 3.18 0.72 4.64; Ti -0.14 -4.57 3.39; Ti 2.74 -3.84 3.34; Ti 2.34 4.11 3.33; Ru -0.07 -4.59 -3.69; Ru 3.99 -2.25 -3.71; Ru -5.46 1.65 -1.58; Ru 3.98 2.43 -3.68; Ru -4.12 4.00 -1.55; Ru 1.27 -0.68 -5.85; Ru -4.12 2.44 -3.68; Ti -0.13 1.68 5.81; Ti -0.97 -1.22 5.85; Ru -1.43 -0.69 -5.84; Ru -0.09 1.66 -5.83; Ti 1.95 -0.49 5.84; Ru 5.36 -3.03 -1.59; N -5.16 3.14 2.24; Ru 2.64 -4.59 -3.68; Ru 5.33 0.10 -3.70; Ru -0.08 -3.03 -5.86; Ru 2.62 1.67 -5.85; Ti -3.04 0.97 5.84; Ru -2.79 1.65 -5.85; N -4.72 1.44 4.66; Ti 1.10 -3.38 5.85; Ti 2.81 2.40 5.84; Ru 2.62 -3.02 -5.86; Ru 3.98 -0.68 -5.84; Ru 5.46 -4.58 0.48; Ru -2.79 -3.03 -5.86; N -1.37 0.47 7.02; Ru 1.26 4.00 -5.84; Ru -4.14 -0.69 -5.84; N 5.27 -1.44 4.70; Ru -1.45 3.99 -5.84; Ti 5.65 -3.11 3.32; N 0.72 -1.69 7.04; N 1.54 1.19 7.01; Ti -3.87 -1.92 5.89; Ti -2.23 3.86 5.84; Ti -1.77 -4.11 5.85; N -3.87 4.32 4.63; Ti 0.71 4.56 5.86; Ti -6.38 1.94 3.37; Ti 4.03 -2.65 5.88; Ti 4.87 0.24 5.88; N 4.44 -4.32 4.67; N -2.20 -2.41 7.06; N -0.54 3.36 7.02; Ru -0.09 0.11 -7.95; Ru 5.34 -4.59 -3.70; Ru 6.69 -2.24 -3.71; N 3.63 -0.97 7.09; Ru -6.81 3.99 -1.55; Ru -5.49 1.66 -5.86; Ru -4.14 4.00 -5.85; N -3.46 2.63 7.04; N -4.29 -0.26 7.09; Ti 0.28 -0.03 8.37; Ti -5.12 3.14 5.85; Ru 2.62 0.11 -7.96; Ru 1.26 -2.24 -7.99; Ru 1.25 2.45 -7.95; Ru -1.46 -2.25 -7.98; N -0.12 -4.57 7.07; Ru -1.45 2.44 -7.95; Ru -2.81 0.09 -7.96; Ru 5.32 -3.03 -5.85; N 2.37 4.08 7.05; N 2.79 -3.85 7.06; Ti -1.77 2.18 8.37; Ti -0.51 -2.90 8.33; Ti -2.62 -0.69 8.42; Ti 1.16 2.85 8.37; Ti 2.37 -2.21 8.34; N -6.80 3.60 4.63; Ti 3.19 0.67 8.42; Ru 3.95 -2.23 -7.99; Ru -0.10 -4.58 -7.99; Ru 3.97 2.44 -7.98; Ru -4.16 2.44 -7.99; N -0.11 1.67 9.24; N -0.96 -1.22 9.30; N 7.35 -3.61 4.68; N 1.92 -0.53 9.30; Ru 2.60 -4.57 -7.98; Ru 5.32 0.10 -7.99; N 5.70 -3.12 7.09; Ti -4.71 1.46 8.34; N -6.36 1.91 7.06; N -3.03 1.01 9.30; Ru -6.85 4.00 -5.86; Ru 8.05 -4.59 -3.69; N 2.81 2.38 9.30; Ti 5.30 -1.45 8.46; N 1.14 -3.39 9.45; Ru 1.32 -0.61 -10.01; Ti -3.86 4.30 8.33; Ru -1.39 -0.73 -10.02; Ru -0.11 1.67 -10.00; N -2.19 3.84 9.30; N 0.78 4.53 9.30; N -3.80 -1.96 9.46; N -1.76 -4.09 9.45; Ru -0.07 -3.02 -10.04; Ti 4.51 -4.34 8.42; Ru 2.60 1.76 -10.02; Ru -2.80 1.57 -10.01; Ru 5.30 -4.57 -7.96; N 4.00 -2.68 9.46; Ru 6.66 -2.25 -7.99; N 4.88 0.28 9.46; Ru 3.97 -0.58 -10.06; Ru 1.15 4.05 -10.01; Ru 2.56 -2.99 -10.12; Ru -4.10 -0.74 -10.06; Ru -1.55 3.97 -10.02; Ru -2.82 -3.06 -10.12; N -5.12 3.12 9.45; Ti -6.77 3.60 8.33; Ru -4.20 3.98 -10.04; Ru -5.48 1.69 -10.12; Ru 5.20 -3.04 -10.06; Ti 7.42 -3.61 8.34; Ru 8.01 -4.58 -7.99; Ru -6.88 4.05 -10.04"}, "run_times": ["relaxations with the learned potential PET-MAD, which propose the guest's sites, 3 runs (96 to 187 atoms): 98 to 1,103 s each on 16 vCPUs (AMD EPYC).", "r²SCAN relaxation, 3 runs (96 to 97 atoms): 80 to 808 s each on 8 vCPUs (AMD EPYC, Intel Xeon).", "r²SCAN single point, with a search for lower electronic states, in the DFT code, 2 runs (96 atoms): 664 to 815 s each on 8 vCPUs (AMD EPYC).", "PBEsol stresses of the perfect crystal, for its lattice, in the DFT code (2 atoms): 13 s on 16 vCPUs (AMD EPYC).", "PBEsol single point, with a search for lower electronic states, in the DFT code, 2 runs (96 atoms): 564 to 578 s each on 8 vCPUs (AMD EPYC).", "RPBE stresses of the perfect crystal, for its lattice, in the DFT code (2 atoms): 13 s on 16 vCPUs (AMD EPYC).", "RPBE single point, with a search for lower electronic states, in the DFT code, 2 runs (96 atoms): 588 to 739 s each on 8 vCPUs (AMD EPYC).", "r²SCAN relaxation, 18 runs (187 to 188 atoms): 260 to 2,039 s each on 16 vCPUs (AMD EPYC, Intel Xeon).", "r²SCAN single point, with a search for lower electronic states, in the DFT code, 8 runs (187 atoms): 1,257 to 3,661 s each on 16 vCPUs (AMD EPYC, Intel Xeon).", "PBEsol single point, with a search for lower electronic states, in the DFT code (187 atoms): 946 s on 16 vCPUs (Intel Xeon).", "PBEsol single point, with a search for lower electronic states, in the DFT code, 2 runs (187 atoms): 38 to 45 s each on one H200.", "RPBE single point, with a search for lower electronic states, in the DFT code (187 atoms): 1,303 s on 16 vCPUs (Intel Xeon).", "RPBE single point, with a search for lower electronic states, in the DFT code, 2 runs (187 atoms): 40 s each on one H200.", "r²SCAN relaxation (187 atoms): 22 s on one H200.", "r²SCAN relaxation, 3 runs (187 to 188 atoms): 21 to 32 s each on one H100.", "r²SCAN single point, with a search for lower electronic states, in the DFT code (187 atoms): 84 s on one H200.", "r²SCAN single point, with a search for lower electronic states, in the DFT code, 4 runs (187 to 188 atoms): 77 to 83 s each on one H100.", "PBEsol single point, with a search for lower electronic states, in the DFT code, 3 runs (187 to 188 atoms): 41 to 48 s each on one H100.", "RPBE single point, with a search for lower electronic states, in the DFT code, 3 runs (187 to 188 atoms): 41 to 52 s each on one H100."]}